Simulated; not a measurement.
{"formula": "HfS", "space_group": "P-6m2", "property": "orbital make-up of the electronic states", "method": {"name": "r²SCAN, with Löwdin's projections of the states", "program": "our DFT code", "known_error": "In our tests on 61 crystals, our DFT code and VASP agreed within 0.05 eV on a centre and 1 point on a share nine times in ten, but another choice of orbitals often changes a share by 10 to 60% of itself, and typically moves a centre by 0.1 eV, or by 0.3 for an early metal's d and 0.7 for a metal's p."}, "notes": ["Our DFT code projects the states on free atoms' orbitals, made orthogonal by Löwdin's method, and our own script averages over energy, so counts and shares are approximate.", "A shell's centre is the mean energy of the middle 80% of its filled states, over all its element's atoms, and its marks are the means around their 10% and 90% points. Its count includes its share of the bonds, so a formally empty shell has one too.", "Energies are from the Fermi level, and states are counted down to −17 eV. A shell may have gaps between its marks, so its centre is a mean and needn't be a level. Weight in a distant band can pull a mark far out, and the centre too.", "Densities of states are of both spins, and are converged to about 5%, except beside narrow peaks and in dips. Those at the Fermi level are averaged over about 0.1 eV, so beside a steep edge they take in its tail.", "The rest of the states lies in shells that aren't named, such as most elements' outer s, or in no orbital, as between the atoms. Most metals' empty p shells aren't projected on, so their neighbours' counts and shares take in part of that weight.", "These states are calculated without spin–orbit coupling, which would split Hf 5d."], "values": {"filled_shells": {"Hf 5d": {"electrons_per_atom": 3.2, "centre_eV": null, "lower_mark_eV": null, "upper_mark_eV": -1.0}, "S 3p": {"electrons_per_atom": 4.5, "centre_eV": -5.99, "lower_mark_eV": -7.8, "upper_mark_eV": -4.4}}, "states_at_the_fermi_level_per_eV_per_atom": 0.057, "mean_states_per_eV_per_atom_in_ranges_from_the_fermi_level": {"−1.5 to 0 eV": 0.44, "−0.3 to 0 eV": 0.048, "0 to 0.3 eV": 0.072, "0 to 1.5 eV": 0.39}, "shares_at_the_fermi_level_percent": {"Hf 5d": 94, "S 3p": 2, "the rest": 4}, "states_at_the_fermi_level_per_eV_per_atom_of_its_element": {"Hf 5d": 0.11, "S 3p": 0.002}}, "structure": {"cell": {"a": 3.393, "c": 3.435}, "sites": [["Hf", "1a", 0, 0, 0], ["S", "1d", "1/3", "2/3", 0.5]], "relaxed_in": "r²SCAN", "starting_structure": "a calculated one from the Materials Project"}, "ground_state": {"method": "r²SCAN", "program": "our DFT code", "energy_above_hull_meV_per_atom": 0, "magnetic_order": "none"}, "notes_on_the_results": {"notes": ["Part of Hf 5d lies far down, among the s bands, which pull its lower mark down to −11.0 eV, and can pull its centre too, which comes out at −3.75 eV, so neither is given as a value.", "Within 1.5 eV of the Fermi level the density of states, per eV and atom and averaged over about 0.1 eV, is highest (1.18) at −1.40 eV. It stays above half of that from −1.63 to −1.07 eV, which reaches beyond those 1.5 eV. Within 1.5 eV of the Fermi level it is lowest (0.043) at −0.05 eV."]}, "run_times": {"this_property": ["Our DFT code, r²SCAN single point with density of states (2 atoms, 1,440 k-points, 9,196-point k-mesh for the density of states): 17 s on 4 vCPUs (AMD EPYC)."]}}